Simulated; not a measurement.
{"formula": "Li2MgNpSe4", "space_group": "P2/m", "property": "magnetic ground state among collinear orders", "method": {"name": "r²SCAN", "program": "dft", "known_error": "On compounds of Ce, Yb and the actinides in our tests, it told rightly whether a magnet has a net moment or is an antiferromagnet in 29 of 41, and gave moments to 30 of 43 that have no magnetic order."}, "notes": ["The moments are spins alone, and a site's is that within a sphere whose radius is about 0.4 of its atom's shortest bond.", "A label such as Se1 counts that element's sites, in the structure's order.", "The values with spin–orbit coupling rest on a further run, with no atom moved and the spins started along c. All the others leave it out. A small change in an actinide's spin doesn't show that the coupling matters little.", "A partly filled 5f shell has several states in r²SCAN, and a calculation can end in one that is up to 0.1 eV per atom above the lowest, with another gap and another ranking of the magnetic orders.", "The moments on neptunium are the spins alone, without the orbital moment, which opposes the spin and is usually as large or larger. The real moments on neptunium, and their order, may be quite different, or they may vanish.", "r²SCAN puts the filled 5f levels of neptunium too high and the empty ones too low, so the real gap may be much wider than r²SCAN's."], "caution": "Some of these results are doubtful; see the notes after them.", "structure": {"cell": {"a": 6.808, "b": 4.032, "c": 6.831, "beta": 108.98}, "sites": [["Li", "1a", 0, 0, 0], ["Li", "1e", 0.5, 0.5, 0], ["Mg", "1f", 0, 0.5, 0.5], ["Np", "1g", 0.5, 0, 0.5], ["Se", "2m", 0.2412, 0, 0.7411], ["Se", "2n", 0.2466, 0.5, 0.2471]], "relaxed_in": "r²SCAN", "starting_structure": "a calculated one from the Alexandria database"}, "values": {"magnetic_order": "antiferromagnetic", "kind_of_order_is_decided_in_this_method": true, "net_moment_μB_per_formula_unit": 0.0, "site_moments_μB": {"Np": [3.05, -3.05], "Se1": [0.05, -0.05], "Se2": [0.05, -0.05]}, "with_spin_orbit": {"sizes_of_spin_moments_μB": {"Np": 2.88}}, "without_it_on_the_same_k_points": {"sizes_of_spin_moments_μB": {"Np": 3.05}}, "list_of_orders": [{"order": "the ground state's order (spins opposed in none of the Np–Np pairs at 4.03 Å, all at 6.81 Å and all at 6.83 Å)", "energy_meV_per_magnetic_atom": -3.5}, {"order": "spins opposed in none of the Np–Np pairs at 4.03 Å, none at 6.81 Å and all at 6.83 Å", "energy_meV_per_magnetic_atom": -1.9}, {"order": "spins opposed in none of the Np–Np pairs at 4.03 Å, all at 6.81 Å and none at 6.83 Å", "energy_meV_per_magnetic_atom": -1.6}, {"order": "spins opposed in all of the Np–Np pairs at 4.03 Å, none at 6.81 Å and none at 6.83 Å", "energy_meV_per_magnetic_atom": -1.1}, {"order": "parallel spins", "energy_meV_per_magnetic_atom": 0}]}, "ground_state": {"method": "r²SCAN", "program": "dft", "energy_above_hull_meV_per_atom": 5}, "notes_on_the_results": {"notes": ["By their coarse meshes of k-points, the list's energies can be several meV off.", "Spins are parallel out to 4.03 Å, and opposed in all of the Np–Np pairs at 6.81 Å and in all at 6.83 Å. The spins form alternating (1 0 −1) layers, 5.6 Å apart.", "This is the lowest state found from eight collinear starts. The list's distances and energies, per Np, are from rougher runs with fewer k-points, on the structure relaxed from parallel spins. With the full k-points, and relaxed only where that promised a gain, this state lies 3.4 meV per Np below parallel spins. Relaxing this order promised next to no gain, so its structure is the one to which the parallel start relaxed. The list leaves out further states, from −0.8 up."]}}